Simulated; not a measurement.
{"formula": "Zn2MnTaO6", "space_group": "P1", "property": "infrared spectrum", "method": {"name": "r²SCAN+U (U = 1.7 eV on Mn), from the harmonic vibrations at Γ and the Born charges, with those charges from Berry phases, and with the electronic permittivity in HSE06", "program": "dft", "known_error": "In our tests of r²SCAN on 200 measured infrared and Raman lines of 41 crystals, half of the frequencies were within 1.6% and nine in ten within 7%, soft ones worst, but no intensity was compared with a measurement; none of those tests was on a magnet."}, "notes": ["By symmetry, the optical modes are 27A, seen in both Raman and infrared spectra.", "Only a few kinds of bond are examined in naming a mode's motion, so it may also stretch others.", "The lines are at their harmonic, transverse frequencies. Stability away from Γ wasn't calculated. Intensities are areas, averaged over directions and for a mole of the formula as it's written. A relative one has the largest as 100. Only the main shares of the kinetic energy are given.", "The values leave out spin–orbit coupling.", "The remaining notes are on the crystal's structure and ground state.", "In our tests on oxides, the gap in r²SCAN with a U missed measured ones by 0.5 eV on average, and was about as often too wide as too narrow.", "r²SCAN+U can choose the wrong magnetic order, or give one to a crystal that really has none."], "caution": "Some of these results are doubtful; see the notes after them.", "structure": {"cell": {"a": 5.063, "b": 5.193, "c": 5.382, "alpha": 63.14, "beta": 89.75, "gamma": 61.9}, "sites": [["Zn", "1a", 0, 0, 0], ["Zn", "1a", 0.499, 0.017, 0.459], ["Mn", "1a", 0.7733, 0.4603, 0.3181], ["Ta", "1a", 0.2698, 0.4644, 0.8115], ["O", "1a", 0.0275, 0.5798, 0.0883], ["O", "1a", 0.1905, 0.9177, 0.6325], ["O", "1a", 0.3734, 0.9916, 0.0978], ["O", "1a", 0.5442, 0.3076, 0.587], ["O", "1a", 0.6637, 0.2978, 0.1038], ["O", "1a", 0.8992, 0.5745, 0.58]], "relaxed_in": "r²SCAN+U (U = 1.7 eV on Mn)", "starting_structure": "a calculated one from the Alexandria database"}, "values": {"infrared_active_lines": 27, "strongest_line_cm-1": 436, "its_intensity_km_per_mol": 999, "total_intensity_km_per_mol": 10890, "highest_polar_longitudinal_frequency_cm-1": 800, "lines": [{"frequency_cm-1": 68, "symmetry": "A", "relative_intensity": 3, "raman_active": true, "kinetic_energy": "Zn 84%"}, {"frequency_cm-1": 121, "symmetry": "A", "relative_intensity": 32, "raman_active": true, "kinetic_energy": "Zn 60%, O 32%"}, {"frequency_cm-1": 132, "symmetry": "A", "relative_intensity": 16, "raman_active": true, "kinetic_energy": "Zn 51%, O 44%"}, {"frequency_cm-1": 163, "symmetry": "A", "relative_intensity": 2, "raman_active": true, "kinetic_energy": "Zn 49%, Ta 22%, O 17%"}, {"frequency_cm-1": 167, "symmetry": "A", "relative_intensity": 12, "raman_active": true, "kinetic_energy": "Zn 55%, Ta 31%"}, {"frequency_cm-1": 187, "symmetry": "A", "relative_intensity": 2, "raman_active": true, "kinetic_energy": "Zn 45%, O 23%, Mn 17%"}, {"frequency_cm-1": 196, "symmetry": "A", "relative_intensity": 60, "raman_active": true, "kinetic_energy": "Mn 46%, O 32%"}, {"frequency_cm-1": 207, "symmetry": "A", "relative_intensity": 55, "raman_active": true, "kinetic_energy": "O 74%"}, {"frequency_cm-1": 232, "symmetry": "A", "relative_intensity": 90, "raman_active": true, "kinetic_energy": "O 54%, Ta 23%, Zn 21%"}, {"frequency_cm-1": 244, "symmetry": "A", "relative_intensity": 30, "raman_active": true, "kinetic_energy": "O 52%, Zn 40%"}, {"frequency_cm-1": 261, "symmetry": "A", "relative_intensity": 25, "raman_active": true, "kinetic_energy": "O 44%, Ta 24%, Zn 18%"}, {"frequency_cm-1": 274, "symmetry": "A", "relative_intensity": 9, "raman_active": true, "kinetic_energy": "O 89%"}, {"frequency_cm-1": 306, "symmetry": "A", "relative_intensity": 35, "raman_active": true, "kinetic_energy": "Mn 45%, O 26%, Zn 19%"}, {"frequency_cm-1": 333, "symmetry": "A", "relative_intensity": 11, "raman_active": true, "kinetic_energy": "Mn 46%, O 33%"}, {"frequency_cm-1": 366, "symmetry": "A", "relative_intensity": 86, "raman_active": true, "kinetic_energy": "O 78%"}, {"frequency_cm-1": 412, "symmetry": "A", "relative_intensity": 22, "raman_active": true, "kinetic_energy": "O 91%"}, {"frequency_cm-1": 418, "symmetry": "A", "relative_intensity": 82, "raman_active": true, "kinetic_energy": "O 81%"}, {"frequency_cm-1": 436, "symmetry": "A", "relative_intensity": 100, "raman_active": true, "kinetic_energy": "O 87%"}, {"frequency_cm-1": 465, "symmetry": "A", "relative_intensity": 66, "raman_active": true, "kinetic_energy": "O 93%"}, {"frequency_cm-1": 481, "symmetry": "A", "relative_intensity": 40, "raman_active": true, "kinetic_energy": "O 97%"}, {"frequency_cm-1": 507, "symmetry": "A", "relative_intensity": 95, "raman_active": true, "kinetic_energy": "O 91%"}, {"frequency_cm-1": 548, "symmetry": "A", "relative_intensity": 16, "raman_active": true, "kinetic_energy": "O 98%", "motion": "stretches Ta–O"}, {"frequency_cm-1": 560, "symmetry": "A", "relative_intensity": 68, "raman_active": true, "kinetic_energy": "O 97%", "motion": "stretches Ta–O"}, {"frequency_cm-1": 583, "symmetry": "A", "relative_intensity": 29, "raman_active": true, "kinetic_energy": "O 95%", "motion": "stretches Mn–O"}, {"frequency_cm-1": 604, "symmetry": "A", "relative_intensity": 76, "raman_active": true, "kinetic_energy": "O 96%", "motion": "stretches Ta–O and Mn–O"}, {"frequency_cm-1": 613, "symmetry": "A", "relative_intensity": 25, "raman_active": true, "kinetic_energy": "O 97%", "motion": "stretches Ta–O"}, {"frequency_cm-1": 784, "symmetry": "A", "relative_intensity": 5, "raman_active": true, "kinetic_energy": "O 100%", "motion": "stretches Ta–O"}]}, "ground_state": {"method": "r²SCAN+U", "program": "dft", "energy_above_hull_meV_per_atom": 56, "magnetic_order": "antiferromagnetic"}, "notes_on_the_results": {"notes": ["Those differ slightly, which adds to the error of any difference between the runs, and can by itself fail a check.", "The field's k-mesh was a little too coarse. So HSE06's response is corrected by half of the change that PBEsol+U shows from that mesh to a converged one, since HSE06's electronic permittivity changed by about that share in our tests. Uncorrected, the mean electronic permittivity is 4.76. In our tests HSE06's electronic permittivity was 5% below the measured one in MnO, and 7 to 25% below PBEsol+U's in four oxides.", "The second strongest line, at 507 cm⁻¹, is 95% as strong as the strongest, so a small error could make them change places.", "The Born charges, as means over directions and each element's atoms, are 2.34 for Zn, 3.75 for Mn, 7.02 for Ta and −2.58 for O. A line's dipole needn't follow from the mean Born charges, since their principal values run from −4.63 to −1.38 for O."]}, "run_times": {"this_property": ["r²SCAN+U finite-difference Γ-point phonons with their ground state (20 atoms, 72 k-points, spin-polarised): 29 min on 16 vCPUs (Intel Xeon).", "r²SCAN+U single point with Berry-phase polarisation, 61 runs (20 atoms, 144 k-points, spin-polarised): 34 s to 3.0 min each on 16 vCPUs (Intel Xeon), summing to 55 min.", "HSE06 single point (20 atoms, 24 k-points, spin-polarised): 5.3 min on 16 vCPUs (Intel Xeon).", "HSE06 DFPT permittivity and Born charges with their ground state (20 atoms, 24 k-points, spin-polarised): 27 min on 32 vCPUs (Intel Xeon).", "PBEsol+U single point, 4 runs (20 atoms, spin-polarised): from 10 s (24 k-points, light settings) to 49 s (48 k-points) on 4 vCPUs (Intel Xeon), summing to 92 s.", "PBEsol+U single point (20 atoms, 192 k-points, spin-polarised): 61 s on 16 vCPUs (Intel Xeon).", "PBEsol+U search for the lowest filling of the orbitals, 2 runs (20 atoms, 12 k-points, spin-polarised, light settings): 6 to 7 s each on 4 vCPUs (Intel Xeon).", "PBEsol+U single point with band energies, 2 runs (20 atoms, 192 k-points, spin-polarised): 45 s (bands at 29 k-points) and 3.0 min (bands at 154 k-points) on 16 vCPUs.", "PBEsol+U DFPT permittivity and Born charges with their ground state (20 atoms, 24 k-points, spin-polarised): 2.2 min on 16 vCPUs (Intel Xeon).", "PBEsol+U DFPT permittivity and Born charges with their ground state (20 atoms, 108 k-points, further k-points of its own for the field's response, spin-polarised): 2.6 min on 16 vCPUs (Intel Xeon).", "Together these used 41 vCPU-hours."]}}